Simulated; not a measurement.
{"title": "CHF₃ breaking its C–F bond, on bare amorphous Al₂O₃", "sort": "an etchant's dissociation", "process": "chemical etching, by neutral molecules or atoms in a vacuum, with no ions, light or solvent", "equation": "the surface + CHF₃(g) → CF₂ (near the surface, with no covalent bond to it) + F (on 1 Al) + H (on 1 O)", "notation": "A star marks an atom that is bound to the rest of the solid, a dot a dangling bond, and (g) one molecule or atom in the gas.", "surface": "bare amorphous Al₂O₃.", "molecules": ["CHF₃, trifluoromethane"], "series": [{"series": "A molecule breaks one of its bonds on a bare surface (the surface: bare amorphous Al₂O₃)", "what_changes": "the etchant", "here": "CHF₃"}, {"series": "A molecule breaks one of its bonds on a bare surface (the etchant: CHF₃)", "what_changes": "the surface and its site", "here": "bare amorphous Al₂O₃"}], "method": {"slab": "The slab was cut from a glass that the learned potential PET-MAD-S 1.6 quenched from the melt, and that r²SCAN+rVV10 relaxed to zero stress. Its lower part is held, and carries three split water molecules. That potential placed the water, and annealed the slab, and r²SCAN+rVV10 then chose among several forms. For this record DFT relaxed all but the 52 held atoms of the slab's 99 (Al₃₆H₆O₅₇), in a periodic cell of 10.36 by 10.70 Å at 90° (1.11 nm²) that is 27.5 Å high. The cell's sides and the held atoms' places were set beforehand, with our DFT code, another plane-wave PAW code.", "dft": "Plane-wave PAW DFT in VASP 6.6.1, with a cutoff of 500 eV, the Γ point alone, Gaussian smearing of 0.01 eV and a dipole correction. Each gas is one molecule in a box, at the same cutoff. The PAW datasets are VASP's Al, C_GW_new, F_GW_new, H_GW and O_GW_new, whose projectors are applied in real space on slabs. Structures were converged on r²SCAN+rVV10's own forces, to 0.03 eV/Å unless a doubt says otherwise, by our optimiser, in which a learned potential only chooses the next point. Each energy is then a single point from a fresh start, with its total moment held at a whole number. Where a closed shell on a slab had orbitals that polarise easily, or a narrow gap, a start with opposed moments was tried too, and a triplet if that won, if the gap was narrow or, in r²SCAN+rVV10, if one atom had filled and empty levels close together. A molecule with a small gap was tried at other total moments. Other methods began from r²SCAN+rVV10's moments, and on a slab kept an open shell's total. The lowest state is given, and that search can miss a lower one. The values in HSE06-D3(BJ), rev-vdW-DF2 and RPBE are such single points on r²SCAN+rVV10's structures, and not those methods' own minima or saddles. RPBE has no dispersion term, so can put a state that dispersion binds, as it does a large adsorbed molecule, far too high. Short launches in RPBE start each run, seed its spins, and print the charges of r²SCAN+rVV10's orbitals, which they then hold still. Their energies and forces, of which VASP can warn, aren't used. HSE06's exact exchange is on VASP's coarser grid (PRECFOCK = Fast), which by an estimate puts about 1% of such cases off by 0.02 to 0.05 eV, or over 10% of a small value.", "search": "Paths were searched with the potential PET-MAD (PET-MAD-S 1.6, learned from r²SCAN without spin), with D3(BJ) added. From 16 choices of reacting atoms it relaxed 112 poses with the bonds half made, tried to climb from 21 of them to saddles, and drove the bonds from 10 other starts, and found 12 paths, repeats included. 5 of the lowest paths were then tried in DFT. The record gives one that runs downhill from the gas if there is one, and otherwise the lowest, preferring those without side reactions. Each saddle has a negative curvature in DFT, and was followed down on both sides. A lower path, or another reaction altogether, may exist. Any barrier between the gas and the path's start wasn't searched for in DFT. Beside those counts, a second search from 40 new starts, with another learned potential, offered DFT two further paths. The path that is given came from it. The lowest product was also sought by a second search, from new starts.", "zero_point_terms": "They are harmonic, from the vibrations of 10 atoms at and around the reacting bonds, with all the others held. DFT's are from central differences of 0.03 Å, which soften the turning of an X–H, so that a free H₂'s or HF's reads up to about 200i cm⁻¹. "}, "known_errors": ["This sort of step hasn't been checked against measurements. Where 17 saddles from the same search were set against experiments, mostly for small molecules on silicon and metals, r²SCAN+rVV10's energy from the gas was off by 0.38 eV on average (70% of their mean size), and too low in 16. These checks, and any counts of repeated searches, are from calculations in our DFT code, another code. The quickest 26 of 28 steps that were searched afresh in both codes had the same sort of outcome, though in one a search found only a part of the path. Their r²SCAN+rVV10 barriers and other energies differed by a mean 0.018 eV (under 2%), and by at most 0.05 eV but for two reaction energies (0.13 and 0.28 eV), whose searches probably found different products. The other 2 weren't compared.", "In a random 44 steps with a whole barrier, a harder search from another seed moved that by a mean 0.04 eV (3%), and lowered no highest saddle by over 0.05 eV, but in two it found only a barrier 0.3 or 0.5 eV (5 or 48%) higher. Of eight with a partial or stray path, it lowered one by 1.05 eV (75% of those barriers' mean). Of 11 with no barrier, it gave a saddle in one. ", "Energies are electronic ones, extrapolated to no smearing, with no zero-point, thermal or entropy terms and no spin–orbit coupling. They hold for this slab and coverage, and the slab's size wasn't varied for this case.", "The usual search tries only some starts, at nearby pairs of sites, so for a dissociation it can miss a much easier route, such as an attack from another side or by a farther atom."], "doubts": ["This is one patch of 1.1 nm² of one glass, whose sites differ from each other and from other patches'.", "Some of these results are doubtful; see the notes after them."], "reacting_bonds": {"mechanism_searched": "One C–F bond parts. The halves were drawn towards open atoms of the surface, but are free to end anywhere, or to part further.", "site_and_mechanism": "with F drawn to Al and C to O", "bonds_to_break": ["F102–C100"], "pairs_that_the_search_drew_together": ["Al88–F102", "O71–C100"]}, "outcome": "One saddle was found on the path. At its highest saddle the molecule is also losing an H, so that isn't the saddle of the named bond's plain splitting. The lowest product found with no other bond of the gas parted is CHF₂ (on 1 O) + F (on 1 Al).", "values": [{"quantity": "barrier", "definition": "The energy of the saddle less that of the path's start.", "eV": {"r²SCAN+rVV10": 0.57, "HSE06-D3(BJ)": 0.69, "rev-vdW-DF2": 0.51, "RPBE": 0.46}, "agreement": "The slab's 3 methods with dispersion span 0.18 eV, or 32% of r²SCAN+rVV10's value.", "zero_point_term_to_add_eV": {"r²SCAN+rVV10": -0.16}}, {"quantity": "saddle's energy from the gas", "definition": "The energy of the saddle less that of the reactants apart. It's negative where the saddle lies below the gas's level.", "eV": {"r²SCAN+rVV10": -0.08, "HSE06-D3(BJ)": 0.17, "rev-vdW-DF2": -0.01, "RPBE": 0.36}, "agreement": "The slab's 3 methods with dispersion disagree on the sign, and span 0.25 eV. RPBE, without dispersion, has the opposite sign to r²SCAN+rVV10.", "zero_point_term_to_add_eV": {"r²SCAN+rVV10": -0.14}}, {"quantity": "reverse barrier", "definition": "The energy of the saddle less that of the path's end.", "eV": {"r²SCAN+rVV10": 0.24, "HSE06-D3(BJ)": 0.34, "rev-vdW-DF2": 0.23, "RPBE": 0.35}, "agreement": "The slab's 3 methods with dispersion span 0.11 eV, or 46% of r²SCAN+rVV10's value.", "zero_point_term_to_add_eV": {"r²SCAN+rVV10": -0.06}}, {"quantity": "adsorption energy", "definition": "The energy of the path's start less that of the reactants apart. It's negative where the gas binds, before it reacts. Only places near the reacting sites were searched.", "eV": {"r²SCAN+rVV10": -0.65, "HSE06-D3(BJ)": -0.52, "rev-vdW-DF2": -0.53, "RPBE": -0.11}, "agreement": "The slab's 3 methods with dispersion agree on the sign, and span 0.13 eV, or 20% of r²SCAN+rVV10's value. RPBE, without dispersion, has the same sign as r²SCAN+rVV10.", "zero_point_term_to_add_eV": {"r²SCAN+rVV10": 0.03}}, {"quantity": "reaction energy", "definition": "The energy of the path's end less that of the reactants apart. It's negative where the step releases energy. The product is the minimum in which this path ends, and may not be the lowest.", "eV": {"r²SCAN+rVV10": -0.32, "HSE06-D3(BJ)": -0.17, "rev-vdW-DF2": -0.24, "RPBE": 0.0}, "agreement": "The slab's 3 methods with dispersion agree on the sign, and span 0.15 eV, or 47% of r²SCAN+rVV10's value.", "zero_point_term_to_add_eV": {"r²SCAN+rVV10": -0.07}}, {"quantity": "reaction energy to the lowest product found", "definition": "The energy of the same bond's splitting, to the lowest product of a separate search over sites and conformers, which a learned potential proposed and DFT relaxed. No path to that product was calculated. This case's series take this value. Its route or site: with F drawn to Al and C to O. In it Al54 is bonded to F102, O61, O79 and O90; O71 is bonded to C100, Al88 and Al89; C100 is bonded to H101, O71, F103 and F104; F102 is bonded to Al54. The lowest product also has O50–Al88, O56–Al72 and O56–Al88 formed, and O42–Al54 and Al54–O56 parted, which its energy includes.", "eV": {"r²SCAN+rVV10": -2.76, "HSE06-D3(BJ)": -2.6, "rev-vdW-DF2": -2.57, "RPBE": -2.0}, "agreement": "The slab's 3 methods with dispersion agree on the sign, and span 0.19 eV, or 7% of r²SCAN+rVV10's value. RPBE, without dispersion, has the same sign as r²SCAN+rVV10."}], "rate_constants": {"about": "log₁₀ of rates in s⁻¹ over one saddle at one site, by harmonic transition-state theory. Each takes its method's energies, and r²SCAN+rVV10's quantum vibrations of the atoms that the zero-point terms cover, with those under 50 cm⁻¹ raised to that. The spread is that of the methods with dispersion. It isn't the whole error, since tunnelling, other paths, anharmonic motion and the other atoms' entropy are left out. None is given where a barrier is too low for the theory, or from a molecule that the method binds by under 3kT. They haven't been checked against measurements, and aren't rates of growth or etching.", "tables": [{"of": "From the gas over the saddle. It's for a free site and an ideal gas at 1 Torr, and holds while adsorbed molecules mostly desorb again. None is given where they would mostly fill the site.", "rates": [{"celsius": 25, "log10_per_second": {"r²SCAN+rVV10": 4.5, "HSE06-D3(BJ)": 0.3, "rev-vdW-DF2": 3.4, "RPBE": -2.8}, "spread_in_decades": 4.2}, {"celsius": 250, "log10_per_second": {"r²SCAN+rVV10": 3.4, "HSE06-D3(BJ)": 0.9, "rev-vdW-DF2": 2.7, "RPBE": -0.8}, "spread_in_decades": 2.5}, {"celsius": 600, "log10_per_second": {"r²SCAN+rVV10": 3.0, "HSE06-D3(BJ)": 1.6, "rev-vdW-DF2": 2.6, "RPBE": 0.5}, "spread_in_decades": 1.4}]}, {"of": "From the path's start over the saddle. The molecule can desorb instead, so this doesn't rank gases by how readily they react.", "rates": [{"celsius": 25, "log10_per_second": {"r²SCAN+rVV10": 5.5, "HSE06-D3(BJ)": 3.5, "rev-vdW-DF2": 6.5, "RPBE": 7.4}, "spread_in_decades": 3.0}, {"celsius": 250, "log10_per_second": {"r²SCAN+rVV10": 8.6, "HSE06-D3(BJ)": 7.5, "rev-vdW-DF2": 9.2, "RPBE": null}, "spread_in_decades": 1.7}, {"celsius": 600, "log10_per_second": {"r²SCAN+rVV10": 10.4, "HSE06-D3(BJ)": 9.7, "rev-vdW-DF2": 10.7, "RPBE": null}, "spread_in_decades": 1.0}]}, {"of": "Backwards from the path's end over the saddle.", "rates": [{"celsius": 25, "log10_per_second": {"r²SCAN+rVV10": 8.9, "HSE06-D3(BJ)": 7.2, "rev-vdW-DF2": 9.0, "RPBE": 7.0}, "spread_in_decades": 1.8}, {"celsius": 250, "log10_per_second": {"r²SCAN+rVV10": 10.1, "HSE06-D3(BJ)": 9.1, "rev-vdW-DF2": 10.2, "RPBE": 9.0}, "spread_in_decades": 1.1}, {"celsius": 600, "log10_per_second": {"r²SCAN+rVV10": 10.7, "HSE06-D3(BJ)": 10.2, "rev-vdW-DF2": 10.8, "RPBE": 10.1}, "spread_in_decades": 0.6}]}]}, "states": {"about": "All of these are r²SCAN+rVV10's, unless a key names another method. An atom's number is its place in the cell, and a bonded neighbour is any atom within about 1.3 times the sum of the covalent radii, which at a saddle can be a mere contact. Energies count from the surface before the step, with any arriving gas far away. An imaginary wavenumber is from DFT's curvature along a direction that the optimiser's model gave, so its size is roughly a lower limit. Stiff vibrations are the harmonic ones above 1300 cm⁻¹, of the atoms around the reacting bonds alone. A slab's gap and edges are those of the whole thin slab at its k-points, surface states and underside included, so they aren't the material's own. Where a molecule has no bound empty level, its LUMO is a state of its box. The dipole is the whole cell's, and is positive where its positive end is on top. Bader's charges are from VASP's smooth valence density, in basins that critic2 found, and in tests lay up to 0.23 e from those of our DFT code (about 6% of Si's, and 10% of H's). ", "in_order": [{"state": "the surface before the step", "is": "a minimum", "bonded_neighbours_Å": {"O71": "Al88 1.67, Al89 1.77", "Al88": "O71 1.67, O82 1.68, O61 1.76"}, "bader_charges_e": {"O71": -1.61, "Al88": 2.44}, "gap_eV": {"r²SCAN+rVV10": 4.3, "HSE06-D3(BJ)": 5.36}, "band_edges_from_the_vacuum_eV": {"r²SCAN+rVV10": {"highest_filled": -7.2, "lowest_empty": -2.9}, "HSE06-D3(BJ)": {"highest_filled": -8.05, "lowest_empty": -2.69}}, "dipole_e_Å": -0.66}, {"state": "the arriving gas", "is": "a molecule of CHF₃", "lengths_Å": {"F102–C100": 1.34}, "stiff_vibrations_per_cm": [1368, 1372, 3106], "bonded_neighbours_Å": {"C100": "H101 1.09, F102 1.34, F104 1.34, F103 1.34", "F102": "C100 1.34"}, "bader_charges_e": {"C100": 1.88, "F102": -0.67}, "homo_lumo_gap_eV": {"r²SCAN+rVV10": 9.81, "HSE06-D3(BJ)": 10.62}}, {"state": "the path's start", "is": "a minimum", "energy_eV": -0.65, "lengths_Å": {"F102–C100": 1.44, "Al88–F102": 1.99, "O71–C100": 3.05}, "stiff_vibrations_per_cm": [1334, 1384, 3138], "bonded_neighbours_Å": {"O71": "Al88 1.68, Al89 1.77", "Al88": "O82 1.68, O71 1.68, O61 1.78, F102 1.99", "C100": "H101 1.09, F104 1.32, F103 1.32, F102 1.44", "F102": "C100 1.44, Al88 1.99"}, "bader_charges_e": {"O71": -1.61, "Al88": 2.48, "C100": 1.74, "F102": -0.69, "sum over the atoms from the gas": -0.02}, "gap_eV": {"r²SCAN+rVV10": 4.34, "HSE06-D3(BJ)": 5.42}, "dipole_e_Å": -0.41}, {"state": "the saddle", "is": "a saddle", "energy_eV": -0.08, "lengths_Å": {"F102–C100": 1.86, "Al88–F102": 1.77, "O71–C100": 2.54}, "imaginary_wavenumber_per_cm": 752, "stiff_vibrations_per_cm": [1340, 1405, 1618], "bonded_neighbours_Å": {"O71": "Al88 1.76, Al89 1.82", "Al88": "O82 1.70, O71 1.76, O61 1.78, F102 1.77", "C100": "F103 1.30, F104 1.30, H101 1.33", "F102": "Al88 1.77"}, "bader_charges_e": {"O71": -1.53, "Al88": 2.49, "C100": 1.45, "F102": -0.74, "sum over the atoms from the gas": -0.13}, "gap_eV": {"r²SCAN+rVV10": 4.22, "HSE06-D3(BJ)": 5.46}, "dipole_e_Å": -0.32, "other_bonds_since_the_reactants": "C100–H101 parted"}, {"state": "the path's end", "is": "a minimum", "energy_eV": -0.32, "lengths_Å": {"F102–C100": 2.4, "Al88–F102": 1.69, "O71–C100": 2.82}, "stiff_vibrations_per_cm": [3137], "bonded_neighbours_Å": {"O71": "H101 1.00, Al88 1.81, Al89 1.88", "Al88": "F102 1.69, O82 1.70, O61 1.79, O71 1.81", "C100": "F104 1.30, F103 1.30", "F102": "Al88 1.69"}, "bader_charges_e": {"O71": -1.53, "Al88": 2.49, "C100": 1.37, "F102": -0.84, "sum over the atoms from the gas": -0.15}, "gap_eV": {"r²SCAN+rVV10": 3.7, "HSE06-D3(BJ)": 5.09}, "dipole_e_Å": -0.45, "other_bonds_since_the_reactants": "O71–H101 formed, and C100–H101 parted"}]}, "structures": {"about": "Positions in Å of the reacting groups and the atoms that hold them, with the vacuum along +z. The minima and saddles are r²SCAN+rVV10's. The slab is periodic in its plane, so two bonded atoms may be printed a cell apart.", "the path's start": "O61 11.07 5.58 14.81; O71 8.77 6.76 16.12; O82 11.52 8.15 15.52; Al88 10.42 6.92 15.80; Al89 7.72 5.73 15.13; C100 10.38 5.04 18.06; H101 9.45 4.94 17.49; F102 11.09 6.16 17.51; F103 11.19 4.02 17.93; F104 10.21 5.33 19.34", "the saddle": "O61 11.07 5.56 14.84; O71 8.76 6.75 16.15; O82 11.46 8.16 15.39; Al88 10.50 6.86 15.91; Al89 7.69 5.70 15.09; C100 9.37 6.11 18.53; H101 8.80 6.43 17.37; F102 10.93 6.42 17.57; F103 9.61 4.90 18.91; F104 9.60 6.91 19.52", "the path's end": "O61 11.07 5.55 14.85; O71 8.76 6.79 16.10; O82 11.42 8.16 15.33; Al88 10.57 6.84 15.99; Al89 7.67 5.67 15.06; C100 8.96 6.48 18.89; H101 8.58 6.78 17.08; F102 10.97 6.47 17.58; F103 9.17 5.29 19.37; F104 9.43 7.32 19.76"}, "notes_on_the_results": {"doubts": ["By the path's end, C100–H101 parted too. The search didn't ask for that, and the energies include it."]}, "run_times": ["search for the step's paths with the learned potential PET-MAD and D3(BJ) (104 atoms): 4,728 s on 16 vCPUs (AMD EPYC).", "starts for a second search with the learned potential PET-MAD and D3(BJ) (104 atoms): 391 s on 8 vCPUs (AMD EPYC).", "searches for saddles and their ends with a learned potential, and not DFT (104 atoms): 271 s on one shared H100.", "single points on a second search's paths with the learned potential PET-MAD and D3(BJ) (104 atoms): 143 s on 4 vCPUs (AMD EPYC).", "r²SCAN+rVV10 relaxation in VASP, with the learned potential PET-MAD choosing the steps, 8 runs (99 to 104 atoms): 219 to 1,126 s each on 32 vCPUs (AMD EPYC, Intel Xeon).", "r²SCAN+rVV10 single point in VASP, after a rough start in RPBE, 11 runs (99 to 104 atoms): 172 to 261 s each on 32 vCPUs (AMD EPYC, Intel Xeon).", "r²SCAN+rVV10 relaxation of a molecule in VASP, with the learned potential PET-MAD choosing the steps (5 atoms): 305 s on 8 vCPUs (AMD EPYC).", "r²SCAN+rVV10 single point of a molecule in VASP, after a rough start in RPBE (5 atoms): 122 s on 8 vCPUs (AMD EPYC).", "r²SCAN+rVV10 search for saddles and their ends in VASP, with the learned potential PET-MAD choosing the steps (104 atoms): 9,184 s on 32 vCPUs (AMD EPYC).", "search for the lowest product with the learned potential PET-MAD and D3(BJ) (104 atoms): 321 s on 16 vCPUs (Intel Xeon).", "first guesses at the step's saddles with the learned potential PET-MAD and D3(BJ) (104 atoms): 293 s on 16 vCPUs (Intel Xeon).", "relaxations with a learned potential, and not DFT (104 atoms): 57 s on one shared H100.", "checks of the proposed structures with the learned potential PET-MAD and D3(BJ) (104 atoms): 32 s on 8 vCPUs (Intel Xeon).", "rev-vdW-DF2 single point in VASP, after a rough start in RPBE, 5 runs (99 to 104 atoms): 136 to 197 s each on 16 vCPUs (AMD EPYC, Intel Xeon).", "RPBE single point in VASP, after a rough start in RPBE, 5 runs (99 to 104 atoms): 79 to 178 s each on 16 vCPUs (AMD EPYC, Intel Xeon).", "HSE06-D3(BJ) single point in VASP, after a rough start in RPBE, 5 runs (99 to 104 atoms): 285 to 504 s each on 32 vCPUs (AMD EPYC, Intel Xeon).", "rev-vdW-DF2 single point of a molecule in VASP, after a rough start in RPBE (5 atoms): 44 s on 8 vCPUs (Intel Xeon).", "RPBE single point of a molecule in VASP, after a rough start in RPBE (5 atoms): 19 s on 8 vCPUs (Intel Xeon).", "HSE06-D3(BJ) single point of a molecule in VASP, after a rough start in RPBE (5 atoms): 35 s on 8 vCPUs (Intel Xeon).", "r²SCAN+rVV10 force constants by finite differences in VASP, 4 runs (99 to 104 atoms): 1,477 to 4,385 s each on 32 vCPUs (AMD EPYC, Intel Xeon).", "r²SCAN+rVV10 force constants by finite differences in VASP (5 atoms): 660 s on 8 vCPUs (AMD EPYC)."]}